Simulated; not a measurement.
{"formula": "BaSr2Ga4", "space_group": "Immm", "property": "relaxed structure and formation energy", "method": {"name": "r²SCAN", "program": "dft", "known_error": "On alloys and other crystals with few anions or none in our tests, it missed measured formation enthalpies by 0.05 eV per atom and volumes by 1.5% on average. Its competing phases and elements may have used one too. Put on one zero, their energies agreed within 0.13 meV per atom in nine of ten, but about one magnetic run in fifty ended in another state."}, "notes": ["A learned potential took the relaxation's first steps, and DFT finished it. No distortion of lower symmetry was looked for, except any that an order of spins or orbitals brings, so the crystal may be unstable against one.", "The hull is built from a list of measured and predicted phases of these elements, in the same method. Most of those were relaxed by a learned potential and then loosely by DFT, which in a few left the potential's cell as it was.", "The states at the Fermi level are averaged over about 0.1 eV.", "A label such as Ga1 counts that element's sites, in the structure's order.", "Our list of phases has no other structure of this formula, so none was compared."], "structure": {"cell": {"a": 4.408, "b": 4.972, "c": 19.357}, "sites": [["Ba", "2a", 0, 0, 0], ["Sr", "4j", 0.5, 0, 0.1843], ["Ga", "4i", 0, 0, 0.432], ["Ga", "4j", 0.5, 0, 0.3654]], "relaxed_in": "r²SCAN", "before_relaxation": {"source": "a calculated one from the Alexandria database", "space_group": "Immm", "cell": {"a": 4.401, "b": 5.009, "c": 19.618}, "sites": [["Ba", "2a", 0, 0, 0], ["Sr", "4j", 0.5, 0, 0.1847], ["Ga", "4i", 0, 0, 0.4337], ["Ga", "4j", 0.5, 0, 0.3631]]}}, "values": {"formation_energy_eV_per_atom": -0.51, "energy_above_hull_meV_per_atom": 31, "cohesive_energy_eV_per_atom": 2.94, "band_gap_eV": 0.0, "states_at_fermi_level_per_eV_per_atom": 0.75, "unenhanced_sommerfeld_coefficient_mJ_per_K2_per_mol_of_atoms": 1.77, "density_g_per_cm3": 4.63, "volume_Å3_per_atom": 30.3, "magnetic_order": "none", "dimensions_of_bonding": 3, "is_polar": false, "nearest_neighbours_Å": {"Ga–Ga": 2.55, "Sr–Ga": 3.35, "Ba–Ga": 3.57}, "neighbours": {"Ba": "12 Ga (8 at 3.57 and 4 at 3.60 Å), 4 Sr at 4.19 Å and 2 Ba at 4.41 Å", "Sr": "7 Ga (2 at 3.35, 4 at 3.46 and 1 at 3.50 Å), 4 Sr at 4.18 Å and 2 Ba at 4.19 Å", "Ga1": "3 Ga (2 at 2.55 and 1 at 2.63 Å), 2 Sr at 3.35 Å and 4 Ba at 3.57 Å", "Ga2": "2 Ga at 2.55 Å (119° apart), 5 Sr (4 at 3.46 and 1 at 3.50 Å) and 2 Ba at 3.60 Å"}, "lowest_mixture_of_other_formulas": [{"formula": "SrGa2", "space_group": "P6/mmm", "share_of_atoms": 0.524, "formation_energy_eV_per_atom": -0.602, "structure_is_from": "the Materials Project"}, {"formula": "Ba8Ga7", "space_group": "P2_13", "share_of_atoms": 0.268, "formation_energy_eV_per_atom": -0.468, "structure_is_from": "the Materials Project"}, {"formula": "Sr8Ga7", "space_group": "P2_13", "share_of_atoms": 0.208, "formation_energy_eV_per_atom": -0.481, "structure_is_from": "the Materials Project"}], "energy_above_that_mixture_meV_per_atom": 31}, "notes_on_the_results": {"notes": ["The formation energy is relative to bcc Ba, fcc Sr (ferromagnetic in r²SCAN, unlike the real metal; the moments lower it by about 8 meV per atom) and α-Ga.", "The relaxed crystal is itself among the listed phases, one from Alexandria.", "No moments survive from a start with parallel spins. The first, coarse run had moments, which died in the relaxation."]}, "run_times": {"relaxation_and_ground_state": ["The learned potential PET-MAD, first guess at the structure, which DFT may not use (7 atoms): 11 s on 4 vCPUs (AMD EPYC).", "r²SCAN single point, 4 runs (7 atoms): from 11 s (48 k-points, spin-polarised) to 25 s (480 k-points) on 4 vCPUs (AMD EPYC), summing to 63 s.", "r²SCAN relaxation, 3 runs (7 atoms): from 15 s (480 k-points, 4 steps) to 33 s (240 k-points, spin-polarised, 8 steps) on 16 vCPUs (AMD EPYC), summing to 70 s.", "r²SCAN single point with band energies (7 atoms, 200 k-points, bands at 220 k-points): 21 s on 16 vCPUs (AMD EPYC).", "Together these used 29 vCPU-minutes."]}}